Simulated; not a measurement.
{"material": "amorphous SiO₂/largely crystalline HfO₂ with an oxide layer of 50% Dy and 50% V", "family": "dipole layers between amorphous silica and largely crystalline hafnia", "design": {"dopant": "Dy", "codopant": "V", "share": 50}, "added_cations_1e14_per_cm2": {"Dy": 3.63, "V": 3.63}, "method": "Learned potentials made this structure. NEP89 quenched the two films, and PET-MAD relaxed them, and then, with every mass set to 25 u, melted the middle of the stack at 5000 K, held it at 3200 K for 4.5 ps, cooled it to 1400 K in 9 ps and then to 100 K, and relaxed it. r²SCAN in our DFT code at 500 eV (PAW, Γ point, dipole correction) then relaxed it for up to 12 steps, towards 0.12 eV/Å. Atoms tagged 0 stayed where the potentials put them, and those tagged 2 moved as one body. The undoped stacks' and crystalline oxides' values were calculated beforehand in our DFT code, with the same PAW files. A threshold shift is the vacuum step of a blank, which is the same stack with a layer of HfO₂, less this stack's. The learned potential is poor for open 4f shells, so it melted Y in place of Dy, and only the DFT relaxation tells the two apart. There Dy is trivalent, with its 4f electrons held in the core, so their levels are left out of the gap.", "check_against_measurements": "This method missed its check: for six elements, differences between mean shifts were 0.32 V off, where 0.25 was allowed and predicting no change gives 0.44. That supports a large change's direction, and not its size. The other quantities are unchecked. Measured with Dy alone, in other stacks: about −0.25 V from a 1 nm cap, of which an unknown share reached the interface (Van Elshocht et al., Journal of Vacuum Science and Technology B 27, 209, 2009). No measured shift was compared for V.", "limits": "There is no silicon channel, gate metal or fixed charge, and the layer was put at the interface by hand. The potentials have no explicit long-range electrostatics. PET-MAD's energies favour large dipoles more than r²SCAN's do, so it probably exaggerates differences between layers. The slab's free faces can set its gap. The melt's height is fixed by an assumed volume for each oxide, which the added thickness mostly repeats.", "note": "This is one small glass. Its step scatters from glass to glass by 0.6 to 1.2 V, depending on the layer, so only the mean of many is a prediction. A state's shares are as our DFT code divides it among the atoms, and another division would give other shares.", "caution": "Some of these results are doubtful; see the notes after them.", "zero_of_the_shifts": "The blank only adds HfO₂ to HfO₂, which should shift nothing, yet its vacuum step lies 0.26 ± 0.05 V from that of the stack with no layer, for an unknown cause. So the zero of these shifts is unsure by about that much, and those from the blank were mostly more negative than the measured ones.", "threshold_shift_of_all_cells_V": {"mean": -0.297, "standard_error": 0.083, "cells": 126, "mean_from_the_stack_with_no_layer": -0.037}, "r2SCAN": {"vacuum_step_hafnia_less_silica_eV": -0.968, "slab_gap_eV": 2.163, "highest_filled_state_shares": {"Si": 0.0, "O": 0.95, "Hf": 0.03, "V": 0.01, "Dy": 0.01}, "lowest_empty_state_shares": {"Si": 0.0, "O": 0.25, "Hf": 0.03, "V": 0.72, "Dy": 0.0}, "threshold_shift_V": -0.424, "largest_force_left_eV_per_angstrom": 0.276, "dopants": {"Dy": {"effective_coordination_number": 6.52, "oxygen_bond_angstrom": 2.303, "share_of_its_oxygens_on_Si": 0.16, "share_of_its_oxygens_on_Hf": 0.8}, "V": {"effective_coordination_number": 4.01, "oxygen_bond_angstrom": 1.745, "share_of_its_oxygens_on_Si": 0.06, "share_of_its_oxygens_on_Hf": 0.83}}, "Si_O_Si_bridges": 46, "oxygens_on_one_Si": 4, "O_O_bonds": 0}, "structure_from_the_learned_potentials": {"cell_angstrom": [10.5, 10.5, 30.0], "elements": "Si O O O O O O O O O Si Si O Si O O O O O Si O O Si Si Si O O Si O O O O O Si Si Si Si O O O Si O Si O O Si O Si O O O O O O O Si Si O O Si O Si Si O O Si O O O O O Si Hf Hf O Hf Hf O O O Hf O Hf O O O O O O O O O O O Hf Hf O O O O O O O O O O O Hf O O O Hf O Hf Hf O Hf O O Hf O Hf Hf O O Hf O O Hf O O Hf Hf O Hf O O O Hf O Hf O O Hf V O O O O V O O O O V O Dy O Dy V O O O O Dy Dy O O", "tags": "010010000000111110100001100110100011110101010110101010110010011000011110111212122212222222211122112221121221121212111212122211122111212111121221111111111111111111111111", "positions_angstrom": [[1.001, 0.464, 6.454], [0.709, 9.286, 10.197], [0.733, 9.462, 5.827], [10.414, 1.648, 6.112], [2.732, 9.149, 11.9], [9.079, 9.995, 8.791], [3.467, 5.588, 7.666], [7.79, 6.24, 5.466], [2.524, 7.428, 5.841], [0.857, 7.606, 7.779], [3.625, 1.691, 6.918], [9.263, 5.832, 6.048], [9.12, 1.696, 12.619], [3.884, 8.394, 11.048], [6.54, 1.567, 12.627], [7.582, 3.923, 12.398], [7.376, 6.575, 11.916], [1.061, 4.887, 8.015], [5.5, 5.477, 16.357], [0.24, 6.236, 8.409], [2.949, 3.075, 7.404], [9.174, 3.035, 8.145], [0.988, 7.881, 6.176], [8.123, 5.187, 11.561], [3.178, 5.469, 11.015], [4.939, 6.402, 5.518], [7.831, 2.153, 6.088], [0.108, 1.376, 11.952], [4.363, 9.251, 9.756], [4.55, 7.909, 7.598], [4.779, 0.918, 10.899], [6.599, 3.22, 8.145], [0.977, 0.293, 8.06], [2.572, 4.368, 8.278], [7.741, 2.369, 11.984], [0.049, 10.471, 9.326], [0.372, 6.255, 11.567], [7.425, 8.956, 10.644], [10.41, 6.859, 5.456], [5.207, 8.196, 11.994], [3.802, 6.824, 6.633], [7.84, 2.293, 10.357], [9.294, 2.764, 6.522], [8.05, 4.791, 9.961], [5.089, 1.95, 6.25], [6.513, 7.695, 11.164], [2.965, 4.349, 9.836], [7.906, 3.385, 9.123], [0.953, 2.49, 12.766], [3.947, 0.714, 8.151], [3.874, 2.289, 12.901], [9.305, 6.053, 7.673], [0.052, 1.28, 10.337], [6.349, 5.993, 7.628], [1.703, 5.358, 11.843], [4.957, 1.22, 12.529], [7.565, 9.588, 9.122], [6.233, 4.165, 5.691], [0.52, 7.706, 12.265], [6.339, 5.727, 6.021], [6.504, 0.295, 8.896], [4.901, 0.25, 9.414], [1.12, 9.122, 11.757], [2.498, 0.951, 6.006], [7.126, 8.416, 8.103], [6.422, 2.822, 6.558], [9.533, 4.225, 5.796], [0.154, 6.431, 9.984], [5.849, 6.963, 9.88], [4.185, 5.023, 12.126], [4.863, 0.118, 13.793], [5.906, 7.376, 8.333], [1.624, 2.75, 20.37], [8.706, 2.656, 20.39], [3.514, 9.448, 20.811], [8.76, 7.008, 24.115], [8.832, 2.882, 17.063], [1.756, 8.262, 22.531], [9.374, 3.587, 15.307], [1.759, 0.287, 22.726], [3.509, 9.674, 23.015], [5.258, 8.262, 22.533], [3.474, 0.093, 19.056], [0.012, 5.858, 24.539], [3.508, 3.051, 24.486], [8.759, 5.535, 22.729], [0.009, 8.298, 24.488], [5.257, 3.011, 22.529], [7.005, 3.05, 24.485], [7.008, 8.3, 24.49], [3.51, 0.611, 24.539], [3.264, 6.858, 20.219], [2.079, 1.563, 18.393], [0.204, 6.917, 20.03], [3.509, 4.423, 23.014], [0.009, 9.673, 23.017], [1.583, 3.564, 15.422], [5.16, 1.164, 18.895], [0.009, 3.05, 24.484], [7.008, 0.611, 24.544], [1.759, 3.013, 22.53], [7.078, 9.274, 20.721], [10.262, 4.139, 20.839], [3.51, 5.86, 24.542], [4.842, 8.462, 15.525], [8.758, 8.262, 22.533], [5.261, 0.286, 22.725], [0.076, 2.177, 14.727], [6.909, 4.207, 20.832], [5.258, 5.537, 22.726], [3.758, 4.13, 20.88], [7.008, 9.673, 23.019], [10.494, 9.33, 20.926], [1.76, 7.007, 24.113], [5.22, 2.568, 20.411], [10.489, 3.327, 18.073], [4.853, 7.324, 17.115], [8.758, 0.286, 22.73], [4.455, 2.873, 15.637], [5.259, 1.758, 24.113], [8.332, 4.169, 18.901], [8.759, 1.758, 24.114], [5.258, 7.008, 24.115], [7.007, 5.861, 24.539], [3.144, 4.11, 17.312], [1.71, 8.203, 20.401], [1.728, 4.566, 19.419], [0.009, 0.61, 24.54], [1.76, 1.76, 24.113], [7.232, 6.691, 20.892], [8.897, 9.29, 18.704], [3.574, 5.168, 19.162], [7.007, 4.424, 23.014], [3.815, 0.299, 16.69], [0.01, 4.423, 23.014], [0.019, 1.577, 20.354], [3.336, 1.602, 20.566], [8.524, 1.512, 18.64], [8.902, 8.15, 20.32], [1.762, 5.538, 22.723], [10.285, 5.162, 18.955], [3.505, 8.301, 24.485], [8.758, 3.012, 22.531], [2.729, 2.073, 16.511], [5.313, 3.834, 16.804], [0.5, 10.399, 12.544], [8.512, 6.508, 18.879], [3.22, 7.006, 10.498], [1.771, 9.402, 18.788], [2.016, 5.242, 16.352], [5.175, 3.79, 18.67], [1.611, 1.061, 15.333], [9.636, 5.402, 12.105], [6.815, 3.136, 16.708], [5.014, 10.196, 15.51], [3.13, 6.558, 17.477], [5.233, 7.925, 20.445], [5.667, 6.28, 18.898], [6.984, 0.003, 18.836], [7.173, 5.578, 19.618], [5.009, 8.903, 18.445], [0.579, 5.797, 17.044], [9.714, 1.209, 16.334], [6.441, 0.007, 16.24], [10.47, 0.327, 18.408], [2.794, 3.94, 13.43], [2.514, 5.871, 14.926], [6.993, 1.623, 20.693]]}, "structure_after_r2SCAN": {"cell_angstrom": [10.5, 10.5, 30.0], "elements": "Si O O O O O O O O O Si Si O Si O O O O O Si O O Si Si Si O O Si O O O O O Si Si Si Si O O O Si O Si O O Si O Si O O O O O O O Si Si O O Si O Si Si O O Si O O O O O Si Hf Hf O Hf Hf O O O Hf O Hf O O O O O O O O O O O Hf Hf O O O O O O O O O O O Hf O O O Hf O Hf Hf O Hf O O Hf O Hf Hf O O Hf O O Hf O O Hf Hf O Hf O O O Hf O Hf O O Hf V O O O O V O O O O V O Dy O Dy V O O O O Dy Dy O O", "tags": "010010000000111110100001100110100011110101010110101010110010011000011110111212122212222222211122112221121221121212111212122211122111212111121221111111111111111111111111", "positions_angstrom": [[1.001, 0.464, 6.454], [0.709, 9.268, 10.176], [0.733, 9.462, 5.827], [10.414, 1.648, 6.112], [2.705, 9.141, 11.877], [9.079, 9.995, 8.791], [3.467, 5.588, 7.666], [7.79, 6.24, 5.466], [2.524, 7.428, 5.841], [0.857, 7.606, 7.779], [3.625, 1.691, 6.918], [9.263, 5.832, 6.048], [8.963, 1.62, 12.589], [3.869, 8.377, 11.046], [6.357, 1.667, 12.606], [7.537, 3.921, 12.367], [7.368, 6.577, 11.911], [1.061, 4.887, 8.015], [4.856, 5.539, 16.053], [0.24, 6.236, 8.409], [2.949, 3.075, 7.404], [9.174, 3.035, 8.145], [0.988, 7.881, 6.176], [8.104, 5.186, 11.555], [3.155, 5.435, 11.039], [4.939, 6.402, 5.518], [7.831, 2.153, 6.088], [0.001, 1.316, 11.952], [4.366, 9.232, 9.756], [4.55, 7.909, 7.598], [4.751, 0.957, 10.79], [6.599, 3.22, 8.145], [0.977, 0.293, 8.06], [2.572, 4.368, 8.278], [7.609, 2.368, 11.947], [0.046, 10.456, 9.319], [0.334, 6.238, 11.548], [7.417, 8.96, 10.644], [10.41, 6.859, 5.456], [5.194, 8.188, 11.989], [3.802, 6.824, 6.633], [7.785, 2.282, 10.336], [9.294, 2.764, 6.522], [8.058, 4.788, 9.956], [5.089, 1.95, 6.25], [6.503, 7.699, 11.163], [2.996, 4.338, 9.828], [7.906, 3.385, 9.123], [0.753, 2.457, 12.787], [3.947, 0.714, 8.151], [3.595, 2.231, 12.644], [9.305, 6.053, 7.673], [-0.011, 1.252, 10.338], [6.349, 5.993, 7.628], [1.636, 5.304, 11.764], [4.792, 1.26, 12.396], [7.565, 9.588, 9.122], [6.233, 4.165, 5.691], [0.504, 7.682, 12.252], [6.339, 5.727, 6.021], [6.504, 0.295, 8.896], [4.899, 0.224, 9.373], [1.094, 9.095, 11.739], [2.498, 0.951, 6.006], [7.126, 8.416, 8.103], [6.422, 2.822, 6.558], [9.533, 4.225, 5.796], [0.091, 6.45, 9.974], [5.853, 6.961, 9.877], [4.082, 5.001, 12.22], [4.659, 0.102, 13.579], [5.906, 7.376, 8.333], [1.051, 2.643, 20.115], [8.147, 2.542, 20.093], [2.916, 9.344, 20.572], [8.159, 6.866, 23.837], [8.085, 2.915, 16.746], [1.155, 8.12, 22.253], [8.813, 3.71, 15.08], [1.158, 0.146, 22.448], [2.908, 9.532, 22.736], [4.658, 8.12, 22.255], [2.89, 0.037, 18.909], [-0.589, 5.716, 24.261], [2.908, 2.91, 24.208], [8.158, 5.394, 22.451], [-0.592, 8.156, 24.21], [4.656, 2.87, 22.251], [6.404, 2.908, 24.207], [6.407, 8.159, 24.212], [2.909, 0.469, 24.261], [2.654, 6.8, 19.958], [1.581, 1.609, 18.247], [-0.368, 6.853, 19.635], [2.908, 4.281, 22.736], [-0.592, 9.531, 22.739], [1.074, 3.549, 15.241], [4.548, 1.131, 18.594], [-0.591, 2.908, 24.206], [6.407, 0.469, 24.266], [1.158, 2.871, 22.252], [6.495, 9.176, 20.387], [9.679, 4.021, 20.545], [2.909, 5.719, 24.264], [4.146, 8.462, 15.265], [8.157, 8.121, 22.255], [4.66, 0.145, 22.447], [-0.527, 2.264, 14.596], [6.294, 4.111, 20.54], [4.657, 5.395, 22.448], [3.144, 4.021, 20.599], [6.408, 9.531, 22.741], [9.898, 9.197, 20.682], [1.16, 6.866, 23.835], [4.653, 2.502, 20.123], [9.866, 3.225, 17.68], [4.192, 7.338, 16.868], [8.157, 0.144, 22.452], [3.763, 3.033, 15.265], [4.659, 1.616, 23.835], [7.743, 4.107, 18.635], [8.158, 1.617, 23.836], [4.658, 6.866, 23.837], [6.406, 5.72, 24.261], [2.605, 4.128, 17.077], [1.089, 8.159, 20.095], [1.125, 4.45, 19.121], [-0.591, 0.469, 24.262], [1.159, 1.618, 23.835], [6.609, 6.592, 20.625], [8.401, 9.314, 18.415], [2.961, 5.117, 18.94], [6.407, 4.282, 22.736], [3.315, 0.438, 16.21], [-0.591, 4.282, 22.736], [-0.558, 1.481, 19.981], [2.796, 1.494, 20.406], [7.93, 1.498, 18.296], [8.326, 8.115, 19.979], [1.161, 5.396, 22.445], [9.696, 5.056, 18.657], [2.904, 8.16, 24.207], [8.157, 2.87, 22.253], [2.132, 2.112, 16.384], [4.638, 3.915, 16.499], [0.421, 10.348, 12.524], [7.889, 6.441, 18.59], [3.222, 6.975, 10.52], [1.18, 9.441, 18.529], [1.422, 5.274, 16.114], [4.599, 3.786, 18.382], [0.671, 1.026, 15.718], [9.608, 5.387, 12.114], [6.108, 3.15, 16.352], [4.551, 10.152, 15.27], [2.486, 6.539, 17.238], [4.642, 7.862, 20.162], [5.057, 6.266, 18.604], [6.427, -0.03, 18.539], [6.559, 5.514, 19.34], [4.301, 8.897, 18.198], [-0.047, 5.762, 16.767], [8.735, 1.252, 15.873], [5.927, -0.187, 16.149], [9.916, 0.442, 17.82], [2.592, 3.855, 13.407], [1.872, 5.909, 14.685], [6.416, 1.52, 20.369]]}, "notes_on_the_results": {"known_limit": "Where our DFT code holds a lanthanide's 4f shell in the core, it uses pslibrary's PAW files with an added f projector. That projector was set by agreement with VASP, so a repeat in VASP isn't wholly independent. "}, "run_times": ["melt and quench of 2 cells with the learned potential PET-MAD, 64 runs (168 atoms): 2,543 to 5,725 s each on 4 vCPUs (AMD EPYC, Intel Xeon).", "r²SCAN relaxation in our DFT code, 128 runs (168 atoms): 115 to 1,198 s each on 16 vCPUs (AMD EPYC, Intel Xeon).", "HSE06 single point in our DFT code, 4 runs (168 atoms): 693 to 1,513 s each on 16 vCPUs (AMD EPYC, Intel Xeon)."]}